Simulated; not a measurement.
{"step": "Ir(acac)(CO)* → Ir(CO)* + acac*", "abbreviations": {"acac": "acetylacetonate, C5H7O2"}, "face": "IrAl(110)", "about": "Part of a network of reactions for the thermal atomic layer deposition of IrAl on itself. The slab was cut from the crystal at rev-vdW-DF2's lattice (a = 3.006 Å), and is 6.5 Å thick, with its lowest 50% of atoms held and Al and Ir outermost. In rev-vdW-DF2 it had the lowest surface energy, by only 1 to 3%, of 8 endings of 5 low-index faces that aren't polar, each in its smallest cell, at chemical potentials midway between those of the film's equilibria with its two neighbouring solids. In rev-vdW-DF2's tests of this slab with Cl, CO and an adatom, a finer k-mesh than the energies' moved an energy of adsorption by up to 0.04 eV (2.2%), a wider cell (where the site was the same) by 0.02 eV (1.0%), and more held layers by 0.08 eV (4.1%), where the percentages are of those energies' mean size.", "method": "Plane-wave PAW DFT in our DFT code. rev-vdW-DF2 made the structures and vibrations, from starts that learned potentials proposed, and r²SCAN+rVV10, optB88-vdW and RPBE are single points on those structures. optB88-vdW is close kin to rev-vdW-DF2, so their agreement shows little, and RPBE has no dispersion, so it binds large fragments too weakly. A star marks what is adsorbed. Each fragment is alone in its cell on a clean face, where a film that grows is crowded and rough. Energies are electronic, with no zero-point energy unless they say so. The slab is Al56Ir56, with its lowest 56 atoms held, in a cell of 1.79 nm² by 25 Å, with a dipole correction. Its k-mesh is 2×2 shifted for structures and 2×2 shifted for energies, which are extrapolated from a Gaussian smearing of 0.2 eV. Each energy had a search for lower electronic states. rev-vdW-DF2's also tested for a magnet, and the other methods have spin only where it found one. Wavenumbers are with the slab held still, so by the reduced mass the stretch of a bond to one of its atoms is too low, by up to about half where that atom is much the lighter. Reactants and products are each at their lowest found, and apart, from runs that aren't among those timed here. Atoms count as bonded within 1.22 times the sum of their covalent radii plus 0.1 Å, and hollows of different stacking aren't told apart.", "search": "The learned potential PET-MAD began 32 scans, and refined the lowest, which it also tried at 24 other places. Another learned potential climbed from 32 copies of the lowest tops. A second search began from a low pose of Ir(acac)(CO)* that DFT had relaxed. DFT tried 2 of the lowest paths, and a lower one may exist. Moves between sites and conformers are taken to be faster than the step. One calculator jumped between all these structures, which is the likely cause of any warning on its trajectory's energy.", "known_errors": ["Against 15 barriers of small molecules on Ru, Rh, Ir and NiAl, derived from measurements (three are those of functionals that match molecular beams, one of them RPBE), the mean absolute error was 0.41 eV (46% of the mean size) in rev-vdW-DF2, 0.50 (55%) in r²SCAN+rVV10, 0.35 (39%) in optB88-vdW and 0.16 (18%) in RPBE. On average rev-vdW-DF2 put the 7 from the gas 0.56 eV (77%) too low, the 5 splittings on the surface 0.29 eV (31%) too low and the 3 recombinations 0.28 eV (22%) too high. In rev-vdW-DF2, 29 differences between them of over 0.2 eV (0.87 on average) were 58% off, and 86% had the right sign. So rev-vdW-DF2 missed our pass mark (0.2 eV and 25%, with differences under 50% off and 85% right in sign). RPBE met it. Trends between faces are barely tested. No measured case had a halogen, a precursor or a large ligand, or was on Mo or a silicide.", "In all 26 whole reactions that were checked against tabulated enthalpies (of metal halides, carbonyls and RuO₄), all four methods put the way from the gaseous precursor to the film too far uphill, by a mean 1.6 to 1.9 eV a molecule (47% to 57% of the mean size). Their spread doesn't show this error, and how it's shared among the steps is unknown.", "A random 162 steps were searched again on PET-MAD alone, about three times as hard and from another seed. In rev-vdW-DF2 its top was over 0.1 eV lower (about 14% of a typical barrier) in 24, and that much higher in 11. Only 10 of the lower ones were converged saddles that lead to the products, and those were at most 0.5 eV lower.", "As a test of the program alone, VASP made r²SCAN+rVV10 single points on the same structures for 1099 steps of smaller fragments without spin. Its barriers differed from our DFT code's by a mean 0.004 eV (0.6% of their mean size), and by at most 0.03."], "outcome": "The top is a saddle that was converged on DFT's forces, with a negative curvature along its mode. DFT relaxations from its two sides gave the structures before and after it. Those could stop at 0.05 eV/Å, so either may be a shelf and no true minimum.", "top_above_the_reactants_eV": {"rev-vdW-DF2": 0.86, "r²SCAN+rVV10": 1.08, "optB88-vdW": 0.71, "RPBE": 0.28, "range": "0.80 eV, 109% of their mean size (0.37 eV without RPBE)"}, "reaction_energy_eV": {"rev-vdW-DF2": 0.06, "r²SCAN+rVV10": 0.21, "optB88-vdW": -0.01, "RPBE": -0.08, "range": "0.29 eV, of values near zero (0.22 eV without RPBE)", "signs": "differ, but only by RPBE's"}, "rates": {"about": "By transition-state theory, at kT/h over the highest in free energy of the top and the two sides, with no tunnelling, diffusion or count of equivalent paths. Where two fragments meet, a constant is per site, and is to be multiplied by both coverages. The adsorbate's atoms vibrate harmonically on a rigid slab, with imaginary modes and those under 50 cm⁻¹ raised to that, which understates the entropy of what is loosely bound.", "°C": [200, 300, 400], "forward": {"rev-vdW-DF2_zero_point_change_to_the_top_eV": -0.05, "rev-vdW-DF2_prefactor_over_the_top_at_300_°C_per_s": "2.3e+14", "log10_rate_constant_per_s": {"rev-vdW-DF2": [5.6, 7.2, 8.3], "r²SCAN+rVV10": [3.3, 5.3, 6.7], "optB88-vdW": [7.3, 8.6, 9.5], "RPBE": [11.8, 12.3, 12.7], "range": [8.5, 7.0, 6.0], "range_without_RPBE": [4.0, 3.3, 2.8]}}, "backward": {"rev-vdW-DF2_zero_point_change_to_the_top_eV": -0.05, "rev-vdW-DF2_prefactor_over_the_top_at_300_°C_per_s": "7.0e+13", "log10_rate_constant_per_s": {"rev-vdW-DF2": [5.8, 7.3, 8.3], "r²SCAN+rVV10": [5.1, 6.7, 7.8], "optB88-vdW": [6.7, 8.0, 8.9], "RPBE": [10.5, 11.2, 11.6], "range": [5.4, 4.5, 3.8], "range_without_RPBE": [1.6, 1.3, 1.1]}}}, "in_rev-vdW-DF2": {"apart": {"Ir(acac)(CO)*": "Ir to 2 Al and 2 Ir; C to 1 Ir (×2); O to 1 Al and 1 Ir", "Ir(CO)*": "Ir to 2 Al and 2 Ir", "acac*": "C to 1 Ir (×2); O to 1 Al and 1 Ir; O to 1 Al"}, "along_the_path": {"before": {"eV_against_the_top_on_the_structures_mesh": -0.53, "parting_Ir1–O15_Å": 2.16, "bonded": "Ir to 2 Al and 2 Ir; O to 1 Al; C to 1 Ir"}, "top": {"eV_against_the_top_on_the_structures_mesh": 0.0, "parting_Ir1–O15_Å": 3.54, "bonded": "Ir to 2 Al and 2 Ir; O to 1 Al; C to 1 Ir"}, "after": {"eV_against_the_top_on_the_structures_mesh": -0.57, "parting_Ir1–O15_Å": 4.45, "bonded": "Ir to 2 Al and 2 Ir; O to 1 Al (×2); C to 1 Ir (×2)"}}, "at_the_top": {"bonds_to_the_slab_Å": {"Ir1–Al(s)": [2.39, 2.41], "Ir1–Ir(s)": [2.73, 2.87], "O7–Al(s)": [1.91], "C8–Ir(s)": [2.2]}, "own_bonds_Å": {"C2–C6": 1.5, "C6–O7": 1.26, "C6–C8": 1.47, "C8–H9": 1.14, "C8–C10": 1.5, "C10–C11": 1.52, "C10–O15": 1.24, "Ir1–C16": 1.86, "C16–O17": 1.16}, "bader_charge_e": -1.57, "bader_charges_e": {"Ir1": -0.76, "C2": 0.01, "C6": 0.82, "O7": -1.28, "C8": -0.19, "C10": 0.92, "C11": -0.02, "O15": -1.12, "C16": 0.89, "O17": -1.12}, "work_function_eV": {"clean": 5.18, "with_it": 4.8}, "d_band_centre_of_the_bonded_atoms_when_clean_eV": -1.7, "largest_move_of_a_slab_atom_Å": 0.23, "wavenumbers_cm-1": "43i 45 49 56 63 90 106 115 129 129 134 146 196 216 246 273 382 448 450 484 497 502 551 607 627 767 838 879 965 983 1000 1017 1153 1196 1272 1328 1339 1392 1415 1417 1430 1492 1588 1952 2383 2935 2945 3006 3013 3019 3062", "structure_Å": "Ir1 0.00 0.00 1.63; C2 4.16 1.49 4.17; H3 3.63 0.74 4.77; H4 3.99 2.50 4.57; H5 5.24 1.28 4.26; C6 3.78 1.45 2.73; O7 3.75 2.55 2.12; C8 3.34 0.22 2.07; H9 2.20 0.33 2.09; C10 3.60 -1.10 2.72; C11 4.99 -1.43 3.24; H12 4.95 -1.47 4.34; H13 5.28 -2.43 2.88; H14 5.75 -0.70 2.93; O15 2.71 -1.95 2.83; C16 -0.72 1.21 2.85; O17 -1.18 1.99 3.57; Al(s) -1.48 -0.95 -0.02; Al(s) 1.25 1.01 -0.14; Ir(s) -1.32 1.78 -0.19; Ir(s) 1.09 -1.72 -0.19; Al(s) 3.66 2.68 0.21; Ir(s) 3.66 -0.01 -0.10"}}, "notes": ["Whatever has over nine atoms other than H is in a wider cell than the rest. Each energy is taken against its own cell's clean slab."], "run_times": ["a search for a fragment's poses with the learned potential PET-MAD (129 atoms): 909 s on 16 vCPUs (AMD EPYC).", "a search for a step's saddles with the learned potential PET-MAD, 2 runs (129 atoms): 2,468 to 3,007 s each on 16 vCPUs (AMD EPYC, Intel Xeon).", "rev-vdW-DF2 search for a saddle and its ends in our DFT code, with the learned potential PET-MAD choosing the steps, 3 runs (129 atoms): 1,053 to 2,306 s each on 16 vCPUs (AMD EPYC, Intel Xeon).", "rev-vdW-DF2 relaxation of a slab in our DFT code (112 atoms): 81 s on 16 vCPUs (AMD EPYC).", "rev-vdW-DF2 single point on a slab in our DFT code, with a search for lower electronic states, 3 runs (112 to 129 atoms): 57 to 543 s each on 16 vCPUs (AMD EPYC, Intel Xeon).", "r²SCAN+rVV10 single point on a slab in our DFT code, with a search for lower electronic states, 2 runs (112 to 129 atoms): 245 to 340 s each on 16 vCPUs (AMD EPYC).", "optB88-vdW single point on a slab in our DFT code, with a search for lower electronic states, 2 runs (112 to 129 atoms): 54 to 75 s each on 16 vCPUs (AMD EPYC).", "RPBE single point on a slab in our DFT code, with a search for lower electronic states, 2 runs (112 to 129 atoms): 50 to 74 s each on 16 vCPUs (AMD EPYC).", "searches for saddles and their ends with a learned potential, and not DFT (129 atoms): 24 s on one shared H100.", "rev-vdW-DF2 force constants of an adsorbate by finite differences in our DFT code, 3 runs (129 atoms): 1,156 to 2,085 s each on 16 vCPUs (AMD EPYC, Intel Xeon)."]}